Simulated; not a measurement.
{"formula": "RuTa3S8", "space_group": "Imm2", "property": "electric field gradients and quadrupole couplings", "method": {"name": "r²SCAN+rVV10", "program": "dft", "known_error": "In our tests on 74 crystals, none a known magnet or with a U, 83 quadrupole couplings lay typically 10% from the measured ones, but small ones can be far off, and in four salts with nearly degenerate d orbitals Fe's Mössbauer splittings were mostly 1.6 to 3 times too large."}, "notes": ["The gradients are for atoms at rest. Vzz is the tensor's principal value of largest size. A coupling is the size of eQVzz/h, for the isotope's tabulated quadrupole moment Q (Stone, IAEA, INDC(NDS)-0833, 2021). A site's number counts its element's sites in the structure's order.", "Spin–orbit coupling is left out, which can move the gradients at and beside Ta. In our tests it moved some heavy elements' by next to nothing, and Bi's in Bi₂Se₃ by over half.", "The remaining notes are on the crystal's structure and ground state.", "r²SCAN+rVV10 can give a metal moments that are too large, or that the real one lacks, and can choose the wrong order."], "caution": "Some of these results are doubtful; see the notes after them.", "values": {"sites": {"Ru": {"Vzz_1e21_V_per_m2": -2.68, "asymmetry": 0.56, "isotope": "101Ru", "quadrupole_coupling_size_MHz": 29.8, "highest_NQR_line_MHz": 8.48}, "Ta1": {"Vzz_1e21_V_per_m2": -24.1, "asymmetry": 0.33, "isotope": "181Ta", "quadrupole_coupling_size_MHz": 1847, "highest_NQR_line_MHz": 391}, "Ta2": {"Vzz_1e21_V_per_m2": -16.6, "asymmetry": 0.21, "isotope": "181Ta", "quadrupole_coupling_size_MHz": 1275, "highest_NQR_line_MHz": 272}, "S1": {"Vzz_1e21_V_per_m2": 8.08, "asymmetry": 0.68, "Vzz_axis": "at 16° to its shortest bond (to Ru)", "isotope": "33S", "quadrupole_coupling_size_MHz": 13.6, "highest_NQR_line_MHz": 7.28}, "S2": {"Vzz_1e21_V_per_m2": -2.72, "asymmetry": 0.12, "Vzz_axis": "along b", "isotope": "33S", "quadrupole_coupling_size_MHz": 4.57, "highest_NQR_line_MHz": 2.29}, "S3": {"Vzz_1e21_V_per_m2": -3.09, "asymmetry": 0.15, "isotope": "33S", "quadrupole_coupling_size_MHz": 5.18, "highest_NQR_line_MHz": 2.6}, "S4": {"Vzz_1e21_V_per_m2": -11.2, "asymmetry": 0.55, "Vzz_axis": "at 76° to its shortest bond (to Ru)", "isotope": "33S", "quadrupole_coupling_size_MHz": 18.7, "highest_NQR_line_MHz": 9.83}}}, "structure": {"cell": {"a": 3.326, "b": 24.214, "c": 5.633}, "sites": [["Ru", "2a", 0, 0, 0], ["Ta", "2b", 0, 0.5, -0.0073], ["Ta", "4d", 0, 0.2503, 0.0081], ["S", "4d", 0, 0.0639, 0.3253], ["S", "4d", 0, 0.1849, 0.6748], ["S", "4d", 0, 0.3142, 0.6732], ["S", "4d", 0, 0.4397, 0.3386]], "relaxed_in": "r²SCAN+rVV10", "starting_structure": "a calculated one, made by putting other elements into a structure from the Materials Project or the Crystallography Open Database and relaxing it with the learned potential PET-OMat"}, "ground_state": {"method": "r²SCAN+rVV10", "program": "dft", "energy_above_hull_meV_per_atom": 50, "magnetic_order": "antiferromagnetic"}, "notes_on_the_results": {"notes": ["At S2, a coarser mesh of k-points changes the gradient by 8%.", "At S3, a coarser mesh of k-points changes the gradient by 9%.", "By Löwdin's projections, S1's p orbital along the axis of Vzz holds 1.36 electrons, and the two across it 1.51 each on average; S3's p orbital along the axis of Vzz holds 1.55 electrons, and the two across it 1.45 each on average; S4's p orbital along the axis of Vzz holds 1.57 electrons, and the two across it 1.36 each on average. These counts move charge from anions to cations, so they compare only between sites with like neighbours, and to about 0.03 electron. In our tests such counts followed large changes of a gradient, but not always those of about 10%.", "At Ru, Ta1 and Ta2, a coarser mesh of k-points may change the gradient by up to a quarter, or by 0.04 × 10²¹ V/m² where it is small.", "The gradients are those of the magnetic state, whose order, uneven filling of the orbitals or slight distortion can give a site a gradient or an asymmetry that the structure's symmetry forbids. Where it makes a site's atoms differ, the largest is given. Vzz runs from −2.72 to −2.60 at S2, from −3.09 to −2.88 at S3 and from −16.6 to −15.1 at Ta2. An NQR line leaves out the hyperfine field of that order, which would split it."]}, "run_times": {"this_property": ["r²SCAN+rVV10 single point with electric field gradients, 2 runs (24 atoms, spin-polarised): 2.8 min (225 k-points) and 3.7 min (480 k-points) on 16 vCPUs (AMD EPYC).", "r²SCAN+rVV10 single point (24 atoms, 324 k-points, spin-polarised): 3.8 min on 16 vCPUs (AMD EPYC).", "Together these used 2.7 vCPU-hours."]}}